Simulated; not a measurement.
{"film": "amorphous In–Ga oxide (In:Ga = 1:2)", "defect": "one H in an oxygen vacancy", "method": "Plane-wave PAW DFT in VASP 6.6.1, with the potentials In_d, Ga_d_GW, Zn, O and H, at 450 eV, in a periodic amorphous cell of about 72 metal atoms, made self-consistent at the one k-point (¼, ¼, ¼). Each run begins with a rough one in PBEsol, which in a charged cell gives a BRMIX warning, as it starts from neutral atoms. Every run is a single point at a structure that r²SCAN relaxed in our DFT code, in a cell that a learned potential had quenched. A defect's structure is a minimum from a search about one site. It needn't be the lowest there, nor its charge the stable one. The cell has one defect for about 100 O, and a uniform background cancels any charge. Its O are matched to the perfect film's by the least movement, which also names any vacant site, and a distance from the defect is from the nearest of that site and its H. r²SCAN and LAK are meta-GGAs, and HSE06 is a screened hybrid. A shift is a core electron's binding energy, as XPS sees it, less its element's mean in the perfect cell. An initial-state shift has no hole, and is that of the depth of r²SCAN's 1s level, for the metals too. A shift with the hole comes from the cost in total energy of taking an electron from one atom's O 1s, In 3d, Ga 2p or Zn 2p shell and out of the cell, while the valence electrons relax, without spin, and the atoms and the other core electrons are held. That cost less the 1s level's depth is set against its mean over eight O, or two atoms of that metal, drawn at random from the perfect cell, and the difference is added to the initial-state shift. A defect's cell is aligned with the perfect one on the levels of the half of the atoms that lie furthest from the defect. The atoms described are any hydroxyl's O, the nearest metal to any H on metal and, where electrons are trapped, the nearby metal or pair of metals whose spheres gain most s electrons in r²SCAN. Beside an H, those must also match the metals that hold the electrons in our DFT code. If that leaves no O or no metal, the most changed one is added, which is that within 4 Å whose 1s level the defect moves most, up or down. In, Ga and Zn count as bonded to O within 2.65, 2.35 and 2.5 Å, and to H within 2.45, 2.2 and 2.25, and H to O within 1.3.", "film's_making": "The film is modelled by 8 cubic, periodic and stoichiometric cells of 180 atoms, with no surface and no hydrogen of their own. A learned potential cooled each from a melt, at 10 K/ps from 1,900 to 700 K, at no pressure. r²SCAN relaxed the cells to zero pressure, though a cube keeps a shear stress of about 1 GPa, and aged them: it put a vacancy (neutral, and +2) or a proton at each O, or a hydride beside each metal atom, relaxed, undid that and relaxed again, and kept any form that was over 0.04 eV lower with no O–O or metal–metal bond. A wider search can still find lower ones. A sputtered or ALD film isn't made so, and its structure may differ.", "known_errors": "An initial-state shift can have the wrong sign beside a defect: in our first 450 or so defects, r²SCAN's hole added 0.4 to 1.0 eV at a hydroxyl, and took 0.3 to 1.0 eV from a metal with trapped electrons, 0.2 ± 0.1 from a hydride's metal and 0.1 ± 0.2 from an O beside a vacancy. Beside a charged defect that was alone, with no free carriers, the shifts would be roughly 0.2 eV higher for each positive charge and lower for each negative one, which can be 100% of them, and that isn't added. The few drawn atoms leave the zero of the shifts with a hole unsure by about 0.04 eV, or 8% of a shift of 0.5 eV. In five defects' cells, a cutoff of 600 eV or four k-points moved r²SCAN's shifts by at most 0.01 eV, or 2% of their mean size. Between gases, such shifts were within about 5% of those of PySCF with all electrons, though each metal had only two or three gases. No larger cell was tried, and no second code has repeated a film.", "lab_check": "Against hydroxyls' measured O 1s shifts in eight crystalline hydroxides and oxyhydroxides, r²SCAN's were 14% (0.16 eV) off on average, mostly too small, which passes our bar of 25%. LAK's and HSE06's were 12% off. In amorphous InGaZnO₄, ZnGa₂O₄ and ZnAl₂O₄, seven separations of O 1s from a metal's line, less the same in that metal's own oxide, were 92% (0.23 eV) off in r²SCAN, which misses that bar, though the sources themselves scatter by 0.1 to 0.3 eV. The shifts of metal–metal bonds in GaSe and InSe had the right sign and were 33% too small, but are too few for a test. No shift at a vacancy or a hydride was checked.", "series": "XPS shifts: single H atoms in oxygen vacancies in amorphous In–Ga oxide (In:Ga = 1:2)", "cell": {"name": "cell 4, site 120", "atoms_with_no_defect": "In24 Ga48 O108", "side_Å": 13.1, "film's_density_g/cm³": 5.82}, "charge": "−1", "hydrogen_is": "H on metal", "metals_about_the_vacant_site_in_the_perfect_film": "Ga3", "atoms_within_4_Å_of_the_defect_or_described_below,_by_their_numbers_in_this_cell,_xyz_in_Å": "the vacant site: 0.27 0.04 0.26; H 179: 0.00 0.00 0.00; Ga 37: 0.02 0.51 -1.52; Ga 32: 0.41 1.23 2.02; Ga 48: 1.20 -2.20 0.49; O 142: 1.93 1.75 0.91; O 165: 2.51 -1.01 -0.05; Ga 57: 2.79 0.77 -0.35; O 92: -0.81 -0.85 -2.50; O 124: 1.73 1.13 -1.91; O 152: -1.23 1.77 -1.90; O 86: 1.34 -0.51 2.87; O 77: -1.35 0.69 2.56; O 162: -0.24 -2.51 1.67; O 168: -0.80 2.67 1.13; O 151: 0.54 -2.81 -1.15; Ga 51: -1.24 -2.38 -1.53; O 103: -3.20 0.44 0.18; Ga 39: -2.44 1.77 1.27; O 148: -2.30 -2.59 -0.03; Ga 63: -3.00 1.34 -1.48; Ga 49: 0.32 -1.97 3.36; O 130: 1.15 2.24 3.35; In 18: 1.67 3.69 -0.72; In 10: -1.16 3.77 -1.15", "about_this_form": ["A wider search in r²SCAN has since found a lower form at this site and charge.", "In r²SCAN this form's highest filled level lies over the conduction edge or within 0.3 eV of it, so in a larger cell the band may take its electrons.", "Its H is bonded as at charge +1, and metals nearby trap the two further electrons. Except in Ga-rich films with no In, such forms nearly always lie over their site's form at +1 in HSE06, even with the Fermi level at the conduction edge."], "atoms": [{"line": "O 1s of atom 162", "is": "the most changed O within 4 Å", "neighbours_(and_how_many_O_each_metal_has)": "Ga at 1.86 Å (4 O), Ga at 1.88 Å (4 O), Ga at 1.96 Å (5 O)", "from_the_defect_Å": 2.95, "in_the_perfect_film": "Ga at 1.84 Å (4 O), Ga at 1.92 Å (5 O), Ga at 1.98 Å (6 O)", "moved_from_there_Å": 0.1, "initial-state_shift_in_r²SCAN_eV": 0.5, "of_which_the_change_from_the_perfect_film_eV": 0.77, "shift_with_the_hole_eV": {"r²SCAN": 0.67, "LAK": 0.67, "HSE06": 0.69}}, {"line": "Ga 2p of atom 37", "is": "the nearest metal to an H on metal", "neighbours": "O at 1.82, 1.86 and 1.86 Å; H at 1.61 Å; nearest metal Ga at 3.02 Å", "from_the_defect_Å": 1.61, "in_the_perfect_film": "O at 1.83, 1.83, 1.85 and 1.88 Å; nearest metal Ga at 3.01 Å", "moved_from_there_Å": 0.12, "initial-state_shift_in_r²SCAN_eV": 0.17, "of_which_the_change_from_the_perfect_film_eV": 0.02, "shift_with_the_hole_eV": {"r²SCAN": -0.04, "LAK": -0.06, "HSE06": -0.07}}, {"line": "In 3d of atom 18", "is": "a metal with a share of the trapped electrons", "neighbours": "O at 2.17, 2.23, 2.32 and 2.55 Å; nearest metal In at 2.86 Å", "from_the_defect_Å": 4.03, "in_the_perfect_film": "O at 2.09, 2.11, 2.14, 2.17 and 2.29 Å; nearest metal In at 3.16 Å", "moved_from_there_Å": 1.06, "s_electrons_gained_in_r²SCAN": 0.22, "initial-state_shift_in_r²SCAN_eV": 0.26, "of_which_the_change_from_the_perfect_film_eV": -0.27, "shift_with_the_hole_eV": {"r²SCAN": -0.54, "LAK": -0.51, "HSE06": -0.61}}, {"line": "In 3d of atom 10", "is": "a metal with a share of the trapped electrons", "neighbours": "O at 2.13, 2.18, 2.23, 2.25 and 2.55 Å; nearest metal In at 2.86 Å", "from_the_defect_Å": 4.11, "in_the_perfect_film": "O at 2.09, 2.09, 2.20, 2.26, 2.32 and 2.37 Å; nearest metal Ga at 3.10 Å", "moved_from_there_Å": 0.15, "s_electrons_gained_in_r²SCAN": 0.08, "initial-state_shift_in_r²SCAN_eV": -0.01, "of_which_the_change_from_the_perfect_film_eV": -0.21, "shift_with_the_hole_eV": {"r²SCAN": -0.66, "LAK": -0.69, "HSE06": -0.74}}], "other_atoms_within_4_Å": {"columns": "the atom (and its neighbours), its distance from the defect in Å, its initial-state shift in r²SCAN, and the change in that from the perfect film, in eV", "rows": ["Ga 32 (5 O, was 4 O) 2.13 0.27 0.07", "Ga 48 (4 O, was 6 O) 2.44 0.57 0.50", "O 142 (In2Ga2, was In2Ga) 2.48 0.20 0.20", "O 165 (Ga3, was InGa3) 2.50 -0.08 0.27", "Ga 57 (4 O) 2.70 -0.15 0.17", "O 92 (Ga3) 2.76 0.32 -0.01", "O 124 (InGa2) 2.81 0.40 0.03", "O 152 (InGa2) 2.88 -0.26 -0.41", "O 86 (Ga3) 2.88 0.18 0.30", "O 77 (Ga3) 2.89 0.27 0.17", "O 168 (In2Ga2) 2.97 -0.15 -0.39", "O 151 (Ga3) 3.08 0.79 0.58", "Ga 51 (4 O) 3.09 0.22 0.13", "O 103 (Ga3) 3.24 0.11 0.07", "Ga 39 (5 O) 3.28 0.11 0.00", "O 148 (InGa2) 3.46 -0.08 0.21", "Ga 63 (4 O) 3.61 -0.01 -0.16", "Ga 49 (4 O) 3.70 0.12 0.38", "O 130 (InGa2) 3.89 -0.72 -0.40"]}, "initial-state_shifts_in_r²SCAN_of_the_cell's_107_O": {"mean_change_from_the_perfect_film_of_the_13_within_4_Å_eV": 0.11, "greatest_eV": {"here": 0.94, "at_the_same_sites_in_the_perfect_film": 0.87}, "number_over_+0.8_eV": {"here": 3, "at_the_same_sites_in_the_perfect_film": 2}}, "rough_addition_to_the_shifts_beside_the_defect_if_it_were_alone,_with_no_background_or_free_carriers,_as_a_point_charge_in_the_film's_calculated_static_permittivity_eV": -0.21, "mean_seconds_for_one_hole_on_16_vCPUs,_with_the_last_two_starting_from_r²SCAN's_orbitals": {"the start in PBEsol": 270, "r²SCAN": 434, "LAK": 520, "HSE06": 2324}, "run_times": ["r²SCAN ground state, with core levels and field gradients, in VASP, 2 runs (180 atoms): 738 to 989 s each on 16 vCPUs (AMD EPYC, Intel Xeon).", "single points with a core hole in r²SCAN, then LAK, then HSE06, in VASP, 4 runs (180 atoms): 2,712 to 4,000 s each on 16 vCPUs (AMD EPYC, Intel Xeon).", "LAK ground state, with core levels and field gradients, in VASP (180 atoms): 1,085 s on 16 vCPUs (Intel Xeon).", "HSE06 ground state, with core levels and field gradients, in VASP (180 atoms): 3,880 s on 16 vCPUs (AMD EPYC)."]}